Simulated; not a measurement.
{"formula": "ThAgPO", "space_group": "P4/nmm", "property": "orbital make-up of the electronic states", "method": {"name": "r²SCAN, with Löwdin's projections of the states", "program": "our DFT code", "known_error": "In our tests on 61 crystals, our DFT code and VASP agreed within 0.05 eV on a centre and 1 point on a share nine times in ten, but another choice of orbitals often changes a share by 10 to 60% of itself, and typically moves a centre by 0.1 eV, or by 0.3 for an early metal's d and 0.7 for a metal's p."}, "notes": ["Our DFT code projects the states on free atoms' orbitals, made orthogonal by Löwdin's method, and our own script averages over energy, so counts and shares are approximate.", "A shell's centre is the mean energy of the middle 80% of its filled states, over all its element's atoms, and its marks are the means around their 10% and 90% points. Its count includes its share of the bonds, so a formally empty shell has one too.", "What a shell has below the lowest energy that is counted, as in the 2s bands of N, O and F, is left out, so its count can be short.", "Energies are from the valence-band top, and states are counted down to −12 eV. A shell may have gaps between its marks, so its centre is a mean and needn't be a level. Weight in a distant band can pull a mark far out, and the centre too.", "The shares of the highest filled and the lowest empty state are means over any states that are degenerate with them. Those within 0.3 eV can differ, since a flatter band nearby can outweigh that state.", "In reality the 5f states of Th are much changed by spin–orbit coupling and by correlation, which are left out, so their figures are only a rough guide.", "The rest of the states lies in shells that aren't named, such as most elements' outer s, or in no orbital, as between the atoms. Most metals' empty p shells aren't projected on, so their neighbours' counts and shares take in part of that weight.", "The d shell of Th is wide enough to take in part of the neighbours' states, so its weight in the filled states can be too high.", "The f shell of Th is empty in the free atom, so its count is mixed in from other states, and its weight in the filled states depends much on the projection.", "r²SCAN puts the empty f levels of Th too low, so their share of the lowest empty states can be too high.", "These states are calculated without spin–orbit coupling, which would split Th 5f and Th 6d.", "The remaining notes are on the crystal's structure and ground state.", "r²SCAN puts Cu's and Ag's filled d levels too high, so such a compound's gap is typically 0.6 to 1.1 eV too narrow, and can close."], "values": {"filled_shells": {"Th 6d": {"electrons_per_atom": 1.8, "centre_eV": -4.82, "lower_mark_eV": -8.6, "upper_mark_eV": -1.4}, "Th 5f": {"electrons_per_atom": 0.6, "centre_eV": -3.49, "lower_mark_eV": -6.0, "upper_mark_eV": -1.1}, "Ag 4d": {"electrons_per_atom": 9.8, "centre_eV": -5.12, "lower_mark_eV": -6.3, "upper_mark_eV": -3.3}, "P 3p": {"electrons_per_atom": 4.0, "centre_eV": -2.91, "lower_mark_eV": -6.1, "upper_mark_eV": -1.1}, "O 2p": {"electrons_per_atom": 4.7, "centre_eV": -5.35, "lower_mark_eV": -6.4, "upper_mark_eV": -3.9}}, "shares_within_0.3_eV_of_the_valence_band_top_percent": {"P 3p": 62, "Ag 4d": 12, "Th 5f": 10, "Th 6d": 7, "O 2p": 6, "the rest": 3}, "shares_within_0.3_eV_of_the_conduction_band_bottom_percent": {"Th 6d": 49, "Th 5f": 33, "P 3p": 6, "Ag 4d": 2, "the rest": 11}, "shares_of_the_highest_filled_state_percent": {"P 3p": 66, "Ag 4d": 12, "O 2p": 8, "Th 5f": 7, "Th 6d": 5, "the rest": 2}, "shares_of_the_lowest_empty_state_percent": {"Th 6d": 57, "Th 5f": 30, "the rest": 12}}, "structure": {"origin_choice": 2, "cell": {"a": 3.973, "c": 8.843}, "sites": [["Th", "2c", 0.25, 0.25, 0.3467], ["Ag", "2a", 0.75, 0.25, 0], ["P", "2c", 0.25, 0.25, 0.7989], ["O", "2b", 0.75, 0.25, 0.5]], "relaxed_in": "r²SCAN", "starting_structure": "a calculated one from the Materials Project"}, "ground_state": {"method": "r²SCAN", "program": "our DFT code", "energy_above_hull_meV_per_atom": 0, "magnetic_order": "none"}, "run_times": {"this_property": ["Our DFT code, r²SCAN single point with density of states (8 atoms, 256 k-points, 1,372-point k-mesh for the density of states): 8 s on 16 vCPUs (AMD EPYC)."]}}